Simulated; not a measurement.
{"formula": "Rh2AuIn4", "space_group": "R-3m", "property": "Bader charges", "method": {"name": "r²SCAN, with Bader's analysis of the density", "program": "our DFT code", "known_error": "In our tests on over 100 crystals, our DFT code's and VASP's mean charges of an element differed by 0.01 e in the median, and by about 0.3 e at most, in perchlorates, where our DFT code's match a calculation with all the electrons."}, "notes": ["Sites are numbered by element in the order of the structure's list, and are given only where an element's atoms differ by 0.05 e or more.", "A Bader charge is not an oxidation state: in a salt it's usually smaller, and in an alloy it also counts how the atoms share the space.", "Our own script averages the atoms' charges, and gives any maximum of the density on a bond between two like atoms of a non-metal or metalloid to those atoms.", "Electrons between the atoms, as in an electride, count as an atom's unless the density has a maximum there.", "The values leave out spin–orbit coupling."], "values": {"mean_charges_e": {"Rh": -0.84, "Au": -0.71, "In": 0.6}, "charges_of_unlike_sites_e": {"In1": 0.5, "In2": 0.69}, "mean_basin_volumes_Å3": {"Rh": 21.2, "Au": 25.5, "In": 19.8}}, "structure": {"cell": {"a": 4.194, "c": 28.955}, "sites": [["Rh", "6c", 0, 0, 0.0967], ["Au", "3a", 0, 0, 0], ["In", "6c", 0, 0, 0.196], ["In", "6c", 0, 0, 0.3877]], "relaxed_in": "r²SCAN", "starting_structure": "a calculated one from the Alexandria database"}, "ground_state": {"method": "r²SCAN", "program": "our DFT code", "energy_above_hull_meV_per_atom": 110, "magnetic_order": "none"}, "run_times": {"this_property": ["Our DFT code, r²SCAN single point with Bader charges (7 atoms, 722 k-points): 34 s on 4 vCPUs (Intel Xeon)."]}}